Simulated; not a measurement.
{"formula": "Hf7TiO16", "space_group": "P1", "property": "point defect", "of": {"defect": "Fe on Hf's site", "site": ["Hf", "1a", 0.9709, 0.9864, 0.4948]}, "method": {"name": "r²SCAN supercell at one k-point, searched from several starting structures in PBEsol, corrected for its size, and set against HSE06's band edges", "program": "VASP 6.6.1, with our DFT code for the band edges and the permittivity, and pydefect 0.10.1 for the correction", "known_error": "Twenty-nine levels of Ti to Cu, nearly all in tetrahedral semiconductors, were 0.2 eV from measured ones on average, but both in gaps of over 3.5 eV were 0.8 too high; formation energies were 0.5 eV off for Schottky and Frenkel pairs, nearly all in halides, and a like calculation of neutral oxygen vacancies was 0.8 eV off."}, "notes": ["Only the nearest neighbours are listed, so longer bonds may be left out.", "The remaining notes are on the crystal's structure and ground state.", "In a wide-gap oxide of Ti, V, Nb, Ta, Mo or W, the gap in r²SCAN is typically 0 to 15% below the measured edge of absorption, by our tests."], "caution": "Some of these results are doubtful; see the notes after them.", "values": {"stable_charges": null, "transition_levels": null}, "structure": {"cell": {"a": 7.06, "b": 7.124, "c": 7.235, "alpha": 118.87, "beta": 119.17, "gamma": 90.49}, "sites": [["Hf", "1a", 0, 0, 0], ["Hf", "1a", 0.0075, 0.5163, 0.0634], ["Hf", "1a", 0.0269, 0.5351, 0.5632], ["Hf", "1a", 0.4781, 0.4805, 0.4979], ["Hf", "1a", 0.4913, 0.5043, 0.9958], ["Hf", "1a", 0.5164, 0.0303, 0.5565], ["Hf", "1a", 0.9709, 0.9864, 0.4948], ["Ti", "1a", 0.5167, 0.0335, 0.071], ["O", "1a", 0.0901, 0.3517, 0.2545], ["O", "1a", 0.1578, 0.5201, 0.8902], ["O", "1a", 0.1704, 0.915, 0.8098], ["O", "1a", 0.2937, 0.1664, 0.6597], ["O", "1a", 0.3516, 0.706, 0.3921], ["O", "1a", 0.3646, 0.1249, 0.3001], ["O", "1a", 0.3793, 0.6273, 0.7487], ["O", "1a", 0.4819, 0.3355, 0.1593], ["O", "1a", 0.5891, 0.8594, 0.2433], ["O", "1a", 0.6491, 0.0246, 0.9026], ["O", "1a", 0.6568, 0.4096, 0.7998], ["O", "1a", 0.8001, 0.6686, 0.6678], ["O", "1a", 0.8363, 0.2129, 0.3938], ["O", "1a", 0.8638, 0.6293, 0.3029], ["O", "1a", 0.8755, 0.1294, 0.7555], ["O", "1a", 0.9851, 0.8443, 0.1669]], "relaxed_in": "r²SCAN", "starting_structure": "an ordered model of a disordered alloy, made by putting other elements into a structure from the Materials Project or the Crystallography Open Database and relaxing it with the learned potential PET-OMat"}, "ground_state": {"method": "r²SCAN", "program": "our DFT code", "energy_above_hull_meV_per_atom": 38, "magnetic_order": "none"}, "notes_on_the_results": {"notes": ["Charges from +4 to −4 were calculated, in a supercell of 96 atoms whose images lie 10.1 Å apart. There, at one mean-value k-point, away from Γ, VASP relaxed 47 defect structures with PBEsol, and then, with r²SCAN, the best at each charge that the defect held. A relaxation stops, often at its first step in the second functional, once it is predicted to gain under 4 meV more in the first or 8 meV in the second, and that gain is counted. One that runs out of steps may have up to 50 meV left. The size correction (after Kumagai and Oba) uses a static permittivity of 22 to 30 by axis. Of three sites it is on the one that is lowest at a charge of −2, by 0.23 and 0.30 eV in PBEsol. Its other charges were started only there, and on another site its levels may differ. Of the seven sites that Hf has, only three were calculated.", "The band edges are HSE06's, by our DFT code, 4.7 eV apart. Aligned by the mean electrostatic potential, HSE06's valence-band top lies 0.70 eV below r²SCAN's, and its conduction-band bottom 0.61 eV above r²SCAN's, whose gap is 3.43 eV with the supercell's settings. These values leave out spin–orbit coupling, which hardly changes the ground state's gap. Unless it is said below, a deep level stays put while those edges move, so its depth changes by that edge's shift.", "The defect's levels aren't settled, since at a charge of −3 and −4 a run didn't finish or didn't settle.", "The study goes on without counting those runs of the defect, so none of the numbers below is settled. That leaves no calculated state at a charge of −3, though one there may be stable. It may lie far lower, so any formation energy below may be far too high, and any charge beyond those that were calculated is a guess. As the Fermi level rises through the gap, the defect's charge goes from +3 to +1, then 0, then −1, then −2. (+3/+1) lies 0.34 eV above the valence-band top and 4.41 eV below the conduction-band bottom. It takes more than one electron at once (negative U), and there the charge +2 lies 1.22 eV higher. (+1/0) lies 1.30 eV above the valence-band top and 3.44 eV below the conduction-band bottom. (0/−1) lies 1.36 eV above the valence-band top and 3.39 eV below the conduction-band bottom. (−1/−2) lies 3.51 eV above the valence-band top and 1.24 eV below the conduction-band bottom.", "At a charge of −2, with four unpaired electrons and 88% of the atoms' spin on one Fe, it has 6 O at 2.06 to 2.25 Å, where Hf had 7 O at 2.02 to 2.33 Å (of which 1 O is now 2.96 Å away), and lies 0.3 Å off the site. At a charge of −1, with five unpaired electrons and 85% of the atoms' spin on one Fe, it has 6 O at 1.95 to 2.22 Å, where Hf had 7 O at 2.02 to 2.33 Å (of which 1 O is now 2.87 Å away). At a charge of 0, with four unpaired electrons and 86% of the atoms' spin on one Fe, it has 6 O at 1.80 to 2.30 Å, where Hf had 7 O at 2.02 to 2.33 Å (of which 1 O is now 2.99 Å away), and lies 0.3 Å off the site. At a charge of +1, with three unpaired electrons and 82% of the atoms' spin on one Fe, it has 6 O at 1.77 to 2.00 Å, where Hf had 7 O at 2.02 to 2.33 Å (of which 1 O is now 3.08 Å away), and lies 0.3 Å off the site. At a charge of +3, with one unpaired electron and 69% of the atoms' spin on one Fe, it has 6 O at 1.74 to 2.02 Å, where Hf had 7 O at 2.02 to 2.33 Å (of which 1 O is now 3.10 Å away), and lies 0.6 Å off the site, and one O atom has moved 1.0 Å off its site.", "Formation energy, not settled: 0.91 eV with the Fermi level in mid-gap (−0.06 eV at the valence-band top and −2.70 eV at the conduction-band bottom), under the conditions of growth that favour the defect most, with chemical potentials, counted from the elements at 0 K, of −2.57 eV for Fe and −9.21 eV for Hf, in equilibrium with O₂ gas at 1000 K and 1 bar, solid TiO₂ from the Materials Project and solid Fe₂O₃ from the Materials Project. Where the energy is below zero, the defect would form until it had moved the Fermi level. These energies put the crystal 38 meV per atom above its competing phases of other formulas, so it is taken as level with them, which narrows the chemical potentials' range or fixes them.", "At a charge of 0 the defect can capture an electron from the conduction-band bottom, which frees 3.39 eV. Its luminescence isn't settled, since its levels aren't, so these numbers are only for information. The atoms then move, by 2.9 amu^½ Å in mass-weighted distance, and give 1.20 eV to phonons, so the emission peaks at 2.19 eV. Of that relaxation, 0.33 eV is the correction for the cell's size, mostly for the ions' polarisation beyond it. The motion and its forces are only those within the cell. By the forces that set off that motion, the phonons' mean energy is 65 meV, and so the Huang–Rhys factor is 18. That makes the band 0.66 eV wide at half its height in the cold, and 0.71 eV at 300 K. The two states' parabolas cross 1.00 eV up, which is the classical barrier to capture without light. Any error in HSE06's gap passes into these energies.", "At a charge of −4 at least one starting structure didn't settle, or rearranged the whole cell, and is left out. Where Fe has a partly filled d or f shell, its levels are less sure, since r²SCAN misplaces such a shell."]}, "run_times": {"this_property": ["Our DFT code, r²SCAN single point (24 atoms, 48 k-points): 14 s on 16 vCPUs (AMD EPYC).", "Our DFT code, HSE06 single point with band energies (24 atoms, 3×3×3 k-mesh, bands at 2 k-points): 3.2 min on 16 vCPUs (AMD EPYC).", "Our DFT code, r²SCAN single point with band energies (24 atoms, 4×4×4 k-mesh, bands at 4 k-points): 16 s on 16 vCPUs (AMD EPYC).", "Our DFT code, r²SCAN DFPT Γ-point phonons, permittivity and Born charges with their ground state (24 atoms, 48 k-points, further k-points of its own for the field's response): 3.3 min on 16 vCPUs (AMD EPYC).", "pydefect, finite-size charge corrections, 50 runs: 2 to 4 s each on 4 vCPUs, summing to 1.9 min.", "Its runs, timed or not, include those on the perfect crystal, and any on an element, but not those behind its hull of competing phases."]}}